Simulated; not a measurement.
{"formula": "MnB2S4O16", "space_group": "P2_1/c", "property": "magnetic ground state among collinear orders", "method": {"name": "r²SCAN+U (U = 1.7 eV on Mn)", "program": "dft", "known_error": "On oxides and halides with a U in our tests, it told rightly whether a magnet has a net moment or is an antiferromagnet in 158 of 184, missed measured ordered moments by 0.3 μB on average, and gave an order to 10 of 11 that really have none. Its competing phases and elements may have used one too. Put on one zero, their energies agreed within 0.13 meV per atom in nine of ten, but about one magnetic run in fifty ended in another state."}, "notes": ["The moments are spins alone, and a site's is that within a sphere whose radius is about 0.4 of its atom's shortest bond.", "In our tests on oxides of divalent Mn or Ni, the gap in r²SCAN with a U was mostly too narrow, by up to 1.8 eV."], "caution": "Some of these results are doubtful; see the notes after them.", "values": {"magnetic_order": "antiferromagnetic", "kind_of_order_is_decided_in_this_method": true, "net_moment_μB_per_formula_unit": 0.0, "site_moments_μB": {"Mn": [4.29, -4.29]}, "list_of_orders": [{"order": "the ground state's order (spins opposed in all of the Mn–Mn pairs at 6.37 Å and none at 8.15 Å)", "energy_meV_per_magnetic_atom": -1.3}, {"order": "spins opposed in all of the Mn–Mn pairs at 6.37 Å and all at 8.15 Å", "energy_meV_per_magnetic_atom": -1.3}, {"order": "spins opposed in half of the Mn–Mn pairs at 6.37 Å and none at 8.15 Å", "energy_meV_per_magnetic_atom": -0.6}, {"order": "spins opposed in half of the Mn–Mn pairs at 6.37 Å and all at 8.15 Å", "energy_meV_per_magnetic_atom": -0.6}, {"order": "parallel spins", "energy_meV_per_magnetic_atom": 0}]}, "structure": {"cell": {"a": 8.148, "b": 7.937, "c": 9.979, "beta": 119.12}, "sites": [["Mn", "2a", 0, 0, 0], ["B", "4e", 0.2792, 0.025, 0.6395], ["S", "4e", 0.0415, 0.5866, 0.8552], ["S", "4e", 0.4384, 0.1696, 0.1509], ["O", "4e", 0.0411, 0.744, 0.9264], ["O", "4e", 0.0671, 0.5965, 0.723], ["O", "4e", 0.1395, 0.512, 0.1907], ["O", "4e", 0.1935, 0.0311, 0.4698], ["O", "4e", 0.2928, 0.042, 0.0824], ["O", "4e", 0.3589, 0.1869, 0.7051], ["O", "4e", 0.4144, 0.6103, 0.1889], ["O", "4e", 0.4798, 0.7262, 0.4381]], "relaxed_in": "r²SCAN+U (U = 1.7 eV on Mn)", "starting_structure": "a calculated one from the Open Quantum Materials Database"}, "ground_state": {"method": "r²SCAN+U", "program": "dft", "energy_above_hull_meV_per_atom": 0}, "notes_on_the_results": {"notes": ["By their coarse meshes of k-points, the list's energies can be several meV off.", "Spins are opposed in all of the Mn–Mn pairs at 6.37 Å and in none at 7.94 Å. The spins form alternating (001) layers, 4.4 Å apart. With its spins parallel, the net moment is 5.00 μB per formula unit, which counts the spin outside the spheres too.", "This is the lowest state found from six collinear starts. The list's distances and energies, per Mn, are from rougher runs with fewer k-points, on the structure relaxed from parallel spins. With the full k-points, and relaxed only where that promised a gain, this state lies 1.3 meV per Mn below parallel spins. Relaxing this order promised next to no gain, so its structure is the one to which the parallel start relaxed. The list leaves out further states, from 0.0 up."]}}